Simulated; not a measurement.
{"formula": "Sr2CdWO6", "space_group": "I4/m", "property": "band gap under pressure", "method": {"name": "r²SCAN, from cells of slightly less and more volume with the shape and atoms relaxed, at 0 K", "program": "dft", "known_error": "In our tests of r²SCAN on nine mostly stiff crystals without moments, the gap's dE/d ln V was on average 1.0 eV from the measured one and its dE/dP 7 meV per GPa, though a soft crystal's error per GPa can be many times that."}, "notes": ["The slopes leave out spin–orbit coupling, which can change them.", "The remaining notes are on the crystal's structure and ground state.", "A real form can lie above another if it is made at high pressure or temperature. DFT can also misrank two forms, as r²SCAN puts rutile above anatase, and hcp Co above bcc.", "In a wide-gap oxide of Ti, V, Nb, Ta, Mo or W, the gap in r²SCAN is typically 0 to 15% below the measured edge of absorption, by our tests."], "caution": "Some of these results are doubtful; see the notes after them.", "values": {"gap_slope_with_pressure_meV_per_GPa": -1.9, "gap_slope_with_log_volume_eV": 0.25, "least_direct_gap_slope_with_log_volume_eV": 0.25, "hydrostatic_bulk_modulus_GPa": 135}, "structure": {"cell": {"a": 5.724, "c": 8.325}, "sites": [["Sr", "4d", 0, 0.5, 0.25], ["Cd", "2a", 0, 0, 0], ["W", "2b", 0, 0, 0.5], ["O", "4e", 0, 0, 0.2691], ["O", "8h", 0.2082, 0.3356, 0]], "relaxed_in": "r²SCAN", "starting_structure": "a calculated one from the Materials Project"}, "ground_state": {"method": "r²SCAN", "program": "dft", "energy_above_hull_meV_per_atom": 17, "band_gap_eV": 3.57, "band_gap_with_spin_orbit_eV": 3.49, "magnetic_order": "none"}, "notes_on_the_results": {"notes": ["With 2% less and more volume (steps of 0.02 in ln V), and the shape and atoms relaxed, the pressure changes by +2.81 and −2.57 GPa, which is a bulk modulus of 135 GPa. Each 1% of volume changes a by 0.40% and c by 0.19%.", "The r²SCAN gap changes by −8 meV when squeezed and by +2 meV when stretched, so dE/d ln V is 0.25 eV and dE/dP is −1.9 meV per GPa. The two sides differ, so that slope is rough.", "The gap stays direct, so the least direct gap has nearly the same slope.", "A small strain leads to a lower energy, so the structure may be unstable, and these results are for it with its symmetry kept.", "A slope of under 1 eV in the volume is within the method's error, so even its sign is unsure.", "The remaining notes are on the crystal's structure and ground state.", "The crystal lies 17 meV per atom above another structure of this formula, one from the Materials Project in space group P2_1/c."]}, "run_times": {"this_property": ["r²SCAN relaxation in a fixed cell, 5 runs (10 atoms, 300 k-points): from 7 s (1 step) to 11 s (4 steps) on 16 vCPUs (AMD EPYC), summing to 43 s.", "r²SCAN single point with band energies, 3 runs (10 atoms, 4×4×4 k-mesh, bands at 45 k-points): 10 s each on 4 vCPUs (AMD EPYC), summing to 30 s.", "Together these used 13 vCPU-minutes."]}}